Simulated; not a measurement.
{"formula": "Bi4Ti3O12", "space_group": "Pc", "property": "point defect", "of": {"defect": "F on O's site", "site": ["O", "2a", 0.5661, 0.4633, 0.6677]}, "method": {"name": "HSE06 supercell at one k-point, with the atoms held where r²SCAN left them after a search in PBEsol, and corrected for its size", "program": "VASP 6.6.1, with our DFT code for the band gap and the permittivities, and pydefect 0.10.1 for the correction", "known_error": "Twenty donors' levels were 0.13 eV from measured ones on average, but the eight deeper than 0.1 eV were 0.3 off and the worst 1.2."}, "notes": ["Charges from +1 to −1 were calculated, in a supercell of 152 atoms whose images lie 10.9 Å apart. There, at one mean-value k-point, away from Γ, VASP relaxed twelve defect structures with PBEsol, and then, with r²SCAN, the best at each charge that the defect held. A relaxation stops, often at its first step in the second functional, once it is predicted to gain under 4 meV more in the first or 8 meV in the second, and that gain is counted. One that runs out of steps may have up to 50 meV left. The size correction (after Kumagai and Oba) uses a static permittivity of 51 to 102 by axis. Of three sites it is on the one that is lowest at a charge of +1, by 0.04 and 0.28 eV in PBEsol. Its other charges were started only there, and on another site its levels may differ. Of the twelve sites that O has, only three were calculated.", "Only the nearest neighbours are listed, so longer bonds may be left out.", "In such a compound of Bi and Ti, HSE06's gap may be too wide as well as too narrow, and the levels' depths err with it.", "The remaining notes are on the crystal's structure and ground state.", "With spin–orbit coupling a gap in r²SCAN is usually too narrow, so it needn't be nearer the real one than the gap without."], "caution": "Some of these results are doubtful; see the notes after them.", "structure": {"cell": {"a": 16.789, "b": 5.41, "c": 5.464, "beta": 99.33}, "sites": [["Bi", "2a", 0, 0.227, 0], ["Bi", "2a", 0.154, 0.2712, 0.5815], ["Bi", "2a", 0.4459, 0.2464, 0.7437], ["Bi", "2a", 0.7114, 0.25, 0.8803], ["Ti", "2a", 0.3225, 0.2508, 0.2317], ["Ti", "2a", 0.5814, 0.2524, 0.3573], ["Ti", "2a", 0.8346, 0.252, 0.49], ["O", "2a", 0.0782, 0.4896, 0.8176], ["O", "2a", 0.0784, 0.01, 0.3177], ["O", "2a", 0.2183, 0.3041, 0.1861], ["O", "2a", 0.3347, 0.0352, 0.5378], ["O", "2a", 0.3584, 0.4838, 1.0006], ["O", "2a", 0.4656, 0.1856, 0.348], ["O", "2a", 0.5661, 0.4633, 0.6677], ["O", "2a", 0.6004, 0.0267, 0.1244], ["O", "2a", 0.6983, 0.3229, 0.4671], ["O", "2a", 0.8001, 0.0282, 0.2177], ["O", "2a", 0.8276, 0.4515, 0.8026], ["O", "2a", 0.9397, 0.191, 0.5527]], "relaxed_in": "r²SCAN", "starting_structure": "a calculated one from the Materials Project"}, "values": {"host_band_gap_eV": 3.83, "stable_charges": null, "transition_levels": [{"charges": "+1/0", "above_valence_band_eV": null, "below_conduction_band_eV": null}]}, "ground_state": {"method": "r²SCAN", "program": "our DFT code", "energy_above_hull_meV_per_atom": 0, "magnetic_order": "none"}, "notes_on_the_results": {"notes": ["VASP then ran HSE06 on two of the defect's structures and on the perfect cell, with the atoms held. Those are the states that were stable in r²SCAN or might become so, and the hybrid hasn't tested any other charge. The valence-band top is the perfect cell's highest level, moved by r²SCAN's step from its k-point to the true top, and the gap of 3.8 eV is HSE06's by our DFT code. These values leave out spin–orbit coupling, which narrows the ground state's gap by 0.13 eV.", "The study in r²SCAN has these doubts. An electron traps itself beside it by 0.29 eV, and in the perfect crystal by 0.25 eV, so the defect hardly binds it, and the energy and levels at a charge of 0 aren't counted. The hybrid ran only on its structures, so a level beside a charge of 0 isn't settled here either.", "As the Fermi level rises through the gap, the defect's charge seems to go from +1 to 0. (+1/0) isn't settled, and came out 3.38 eV above the valence-band top and 0.45 eV below the conduction-band bottom. No negative state was found to be stable in the gap (but no starting structure put a second electron into the first one's distortion).", "Counting from the valence-band top, the study from r²SCAN's energies, in the same gap, has (+1/0) at 3.54 eV. That study's energy at a charge of 0 isn't plain r²SCAN's, whose self-interaction tends to spread a carrier. The trapped electron's energy is taken from its orbital, as calculated in the same structure without that carrier. Not all of that study's levels are settled.", "At a charge of +1, it has 2 Ti at 2.04 to 2.17 Å, where O had 2 Ti at 1.85 to 2.09 Å. At a charge of 0, with one unpaired electron and 83% of the atoms' spin on one Ti, it has 2 Ti at 2.03 to 2.13 Å, where O had 2 Ti at 1.85 to 2.09 Å.", "At a charge of 0, HSE06 leaves a force of 0.7 eV/Å, net of any in the perfect cell, on an atom, so that state might gain up to some tenths of an eV by relaxing.", "At a charge of −1 the extra electrons spread widely from each of the search's usual starting structures that settled in PBEsol, whose conduction band lies too low. So four distorted starting structures were relaxed again at a k-point where that band lies 0.23 eV higher. None gave a settled structure with those electrons localised in the gap. A DX centre isn't ruled out.", "The remaining notes are on the crystal's structure and ground state.", "The ground state's band edges weren't searched for again with spin–orbit coupling, so its gap with that may be too wide.", "Without spin–orbit coupling, a wide gap in r²SCAN of an oxide of Bi is typically within about 10% of the measured edge of absorption."]}, "run_times": {"this_property": ["Our DFT code, r²SCAN single point (38 atoms, 24 k-points): 41 s on 4 vCPUs (AMD EPYC).", "Our DFT code, HSE06 single point with band energies (38 atoms, 30 k-points, bands at 4 k-points): 5.2 min on 32 vCPUs (AMD EPYC).", "Our DFT code, r²SCAN single point with band energies (38 atoms, 50 k-points, bands at 4 k-points): 23 s on 16 vCPUs (AMD EPYC).", "Our DFT code, r²SCAN DFPT Γ-point phonons, permittivity and Born charges with their ground state (38 atoms, 40 k-points, further k-points of its own for the field's response): 6.8 min on 16 vCPUs (AMD EPYC).", "Our DFT code, r²SCAN DFPT Γ-point phonons with their ground state (38 atoms, 120 k-points): 25 min on 16 vCPUs (AMD EPYC).", "pydefect, finite-size charge corrections, 18 runs: 2 to 8 s each on 4 vCPUs, summing to 66 s.", "Its runs, timed or not, include those on the perfect crystal, and the semilocal search for the defect's structures."]}}